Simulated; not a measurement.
{"formula": "Bi12SiO20", "space_group": "I23", "property": "relaxed structure and ground state", "method": {"name": "BLYP", "program": "dft", "in_general": "The crystal is relaxed with density functional theory in a plane-wave PAW code, using BLYP, a GGA functional, with spin. DFT starts from a learned potential's guess (PET-MAD or PET-OMat) where that lies near the starting structure, and from the starting structure too where the guess goes far. A few collinear magnetic orders are tried wherever a moment survives, and the relaxation keeps the starting symmetry unless such an order lowers it. All this is at 0 K, for perfectly ordered crystals, without zero-point energy, spin–orbit coupling, a Hubbard U or long-range dispersion forces.", "caveats": ["Spin–orbit coupling, which is left out, may narrow this gap. In our tests on 266 insulators with bismuth, pooled over methods from PBE and r²SCAN to hybrids and G₀W₀, it took 0.45 eV off the gap in the median, and up to 1.7."]}, "structure": {"cell": {"a": 10.491}, "sites": [["Bi", "24f", 0.0179, 0.1788, 0.3162], ["Si", "2a", 0, 0, 0], ["O", "8c", 0.1963, 0.1963, 0.1963], ["O", "8c", 0.4077, 0.4077, 0.4077], ["O", "24f", 0.013, 0.3679, 0.7432]], "relaxed_in": "BLYP", "starting_structure": "a measured one from the Crystallography Open Database", "before_relaxation": {"space_group": "I23", "cell": {"a": 10.104}, "sites": [["Bi", "24f", 0.0159, 0.1757, 0.3173], ["Si", "2a", 0, 0, 0], ["O", "8c", 0.1965, 0.1965, 0.1965], ["O", "8c", 0.406, 0.406, 0.406], ["O", "24f", 0.0147, 0.3655, 0.7528]]}}, "values": {"volume_Å3_per_atom": 17.5, "density_g_per_cm3": 8.21, "formation_energy_eV_per_atom": -1.353, "band_gap_eV": 2.45, "least_direct_gap_eV": 2.66, "magnetic_order": "none"}, "measured": ["Measured at an unlisted temperature: a = 10.104 Å (Appl. Phys. A 74, S1016, 2002; COD 1533225). The relaxed volume is 11.9% larger. In the measured cell, the relaxed fractional coordinates put every atom within 0.11 Å of its measured place."], "notes_on_the_results": {"notes": ["Relaxed Bi₁₂SiO₂₀: space group I23, 33 atoms in the primitive cell, 17.50 Å³ per atom, 8.21 g/cm³", "Neighbours: Bi has 5 O (3 at 2.10 to 2.26 and 2 at 2.68 to 2.77 Å) [1 more O at 3.26 Å]. Si has 4 O at 1.68 Å [SiO₄ tetrahedron]. O1 has 3 Bi at 2.26 Å. O2 has 1 Si at 1.68 Å and 3 Bi at 2.77 Å. O3 has 3 Bi (1 at 2.10, 1 at 2.26 and 1 at 2.68 Å, the nearest two 122° apart). The shortest Bi–Bi distance is 3.77 Å and Bi–Si 3.82 Å.", "Formation energy: −1.353 eV per atom, from rhombohedral Bi (space group R-3m), Si (space group Fd-3m) and O₂ molecules.", "Magnetism: no moments survive from a start with parallel spins.", "Band gap (BLYP): 2.45 eV, indirect, from Γ to a point near k = (0.8, 0, 0). The least direct gap is 2.66 eV, at a point near k = (0.54, 0, 0). Spin–orbit coupling, which is left out, may narrow this gap. In our tests on 266 insulators with bismuth, pooled over methods from PBE and r²SCAN to hybrids and G₀W₀, it took 0.45 eV off the gap in the median, and up to 1.7. Here k is in the reciprocal axes of the conventional cell."]}, "run_times": {"this_calculation": ["The learned potential PET-MAD, first guess at the structure, which DFT may not use (33 atoms): 16 s on 4 vCPUs (AMD EPYC).", "BLYP single point (33 atoms, 3×3×3 k-mesh, spin-polarised): 52 s on 4 vCPUs (Intel Xeon).", "BLYP relaxation (33 atoms, 3×3×3 k-mesh, 15 steps): 4.1 min on 4 vCPUs (Intel Xeon).", "BLYP relaxation (33 atoms, 4×4×4 k-mesh, 2 steps): 23 s on 16 vCPUs (Intel Xeon).", "BLYP single point with band energies, 3 runs (33 atoms, 3×3×3 k-mesh): from 21 s (bands at 25 k-points) to 28 s (bands at 19 k-points) on 16 vCPUs, summing to 76 s.", "Together these used 47 vCPU-minutes."]}}